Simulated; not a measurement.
{"formula": "CoMnAlO4", "space_group": "P4_122", "property": "magnetic ordering temperature, exchange couplings and magnons", "method": {"name": "r²SCAN linear response, with a classical Monte Carlo", "program": "The DFT code and UppASD 6.0.2", "known_error": "On insulators it came within a fifth of the measured ordering temperature for 10 of 16 in our first test, but within a quarter for only 3 of 11 in a second, where it gave 0.5 to 5 times the measured one."}, "notes": ["The spins are turned slightly, with all the electrons free to relax, and the energy is mapped on E = −Σ J e·e over pairs of unit vectors, so a positive J favours parallel spins.", "The magnons are from linear spin-wave theory without anisotropy.", "The response is on a k-mesh of 32 points, with 572 empty bands and a smearing of 0.05 eV.", "The response leaves out the U with which the crystal was relaxed.", "The Curie–Weiss temperature is much rougher than an ordering temperature, and can have the wrong sign where couplings compete.", "A coupling's neighbours are the number of such pairs that an atom of its first site has, on average.", "With the same couplings, quantum spins S would have mean-field and Curie–Weiss temperatures (S + 1)/S times as large as these classical ones.", "For Cr, Mn, Fe and Ni, r²SCAN's couplings are about 1.1 to 1.7 times too strong (judging by Alaei et al., arXiv:2504.15764). Classical spins order too low, which partly hides that in the temperature.", "The remaining notes are on the crystal's structure and ground state.", "In our tests on oxides, the gap in r²SCAN with a U missed measured ones by 0.5 eV on average, and was about as often too wide as too narrow.", "r²SCAN+U can choose the wrong magnetic order, or give one to a crystal that really has none."], "caution": "Some of these results are doubtful; see the notes after them.", "values": {"neel_temperature_K": 32, "mean_field_temperature_K": 88, "curie_weiss_temperature_K": -120, "model_keeps_the_order": true, "magnon_bandwidth_meV": 16, "fastest_magnon_speed_km_per_s": 5.2, "slowest_magnon_speed_km_per_s": 2.3, "mean_spins_with_what_they_induce_μB": {"Mn": 4.97}, "chief_couplings": [{"pair": "Mn–Mn", "distance_Å": 3.51, "neighbours": 1, "spins": "opposed", "J_meV": -10.5}, {"pair": "Mn–Mn", "distance_Å": 3.51, "neighbours": 1, "spins": "parallel", "J_meV": -6.8}, {"pair": "Mn–Mn", "distance_Å": 3.59, "neighbours": 2, "spins": "opposed", "J_meV": -7.9}, {"pair": "Mn–Mn", "distance_Å": 5.74, "neighbours": 2, "spins": "opposed", "J_meV": -0.7}, {"pair": "Mn–Mn", "distance_Å": 5.8, "neighbours": 4, "spins": "opposed", "J_meV": -0.9}, {"pair": "Mn–Mn", "distance_Å": 5.8, "neighbours": 4, "spins": "parallel", "J_meV": -0.4}, {"pair": "Mn–Mn", "distance_Å": 5.85, "neighbours": 2, "spins": "parallel", "J_meV": -0.6}, {"pair": "Mn–Mn", "distance_Å": 6.77, "neighbours": 6, "spins": "17% opposed", "J_meV": 1.6}]}, "structure": {"cell": {"a": 5.792, "c": 8.208}, "sites": [["Co", "4a", 0, 0.2539, 0], ["Mn", "4c", 0.2453, 0.2453, 0.375], ["Al", "4b", 0.5, 0.2532, 0], ["O", "8d", 0.0365, 0.2535, 0.7654], ["O", "8d", 0.254, 0.4727, 0.9829]], "relaxed_in": "r²SCAN+U (U = 2.3 eV on Co and 1.7 eV on Mn)", "starting_structure": "a calculated one from the Open Quantum Materials Database"}, "ground_state": {"method": "r²SCAN+U", "program": "dft", "energy_above_hull_meV_per_atom": 68, "magnetic_order": "antiferromagnetic"}, "notes_on_the_results": {"notes": ["In this calculation it is an insulator.", "All of one atom's couplings add up to: Mn +28.4 meV. In such a sum each counts as positive where it favours this order. The model fades them out between 7 and 14 Å, and each sum is of the faded ones, though the chief couplings are given whole. Pairs that the crystal's symmetry relates have different couplings in this order, which no Heisenberg model on a rigid lattice would give. The couplings are therefore averaged for all but the magnons, and then add up to: Mn +22.8 meV. In the model, parallel spins lie 27 meV per spin above this order, with the structure held.", "In the model this order is stable against every small turn, so no spiral, canting or other order lies lower.", "Couplings that oppose this order cancel 39% of those that favour it. The Monte Carlo's figure is sensitive to errors in that share."]}, "run_times": {"this_property": ["r²SCAN single point (56 atoms, 36 k-points, spin-polarised, light settings): 6.6 min on 16 vCPUs (Intel Xeon).", "r²SCAN single point with exchange couplings (56 atoms, 32 k-points, spin-polarised): 54 min on 32 vCPUs (Intel Xeon).", "UppASD, classical Heisenberg Monte Carlo temperature scan with the model's ground state and spin waves (8 spins and 632 couplings per cell, supercells of some thousands of spins): 34 s on 16 vCPUs (AMD EPYC).", "Together these used 31 vCPU-hours."]}}